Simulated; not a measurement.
{"title": "Selective deposition: the packing of a layer of APTES [(3-aminopropyl)triethoxysilane] on bare TiN(100)", "series": [{"series": "Selective deposition: a layer of APTES [(3-aminopropyl)triethoxysilane] on each surface", "what_changes": "the surface"}, {"series": "Selective deposition: a layer of each inhibitor on bare TiN(100)", "what_changes": "the inhibitor"}], "layer": "a layer of whole APTES molecules", "equation": "APTES → APTES*", "notation": "A star marks what is bound to the surface.", "method": {"slab": "The slab was cut from the bulk crystal, with 4 atomic layers. The lowest 2 are held at the bulk's places. Its pattern was then repeated in a wider cell. For this record DFT relaxed all but the 80 held atoms of the slab's 160 (Ti₈₀N₈₀), in a periodic cell of 13.36 by 13.36 Å at 90° (1.78 nm²) that is 27.5 Å high.", "dft": "Plane-wave PAW DFT, with a cutoff of 540 eV (around which the plane waves fade out), a 2×2 mesh of k-points shifted from Γ by 0.5 and 0.5 of a step, Gaussian smearing of 0.2 eV and a dipole correction. Each gas is one molecule in a box, at the same cutoff. Structures were converged on r²SCAN+rVV10's own forces, nearly always to 0.04 eV/Å, and to 0.1 unless a doubt says otherwise, by our optimiser, in which a learned potential only chooses the next point. Each energy is then a single point with a search for lower electronic states, magnetic ones included. The values in optB88-vdW, rev-vdW-DF2 and RPBE are such single points on r²SCAN+rVV10's structures, and not those methods' own minima or saddles. RPBE has no dispersion term, so can put a state that dispersion binds, as it does a large adsorbed molecule, far too high.", "form": "Its form is the adsorbed molecule's, with no further reaction. Our rule on r²SCAN+rVV10's rates picked it as the likeliest to last, of the forms that were calculated.", "search": "Molecules were added one at a time, from 309 starts in all, which the potential PET-MAD (PET-MAD-S 1.6, learned from r²SCAN without spin), with D3(BJ) added, relaxed and ranked. The molecules could change their sites, and evenly spaced starts were tried too. The best were also annealed from 450 K with a second learned potential. At each listed coverage DFT took a few steps from the best few of each search, and relaxed the lowest. A lower packing may exist."}, "known_errors": ["This method's transition states missed our check against measurements: r²SCAN+rVV10 put 18 of 19, mostly of small molecules on silicon and metals, lower against the gas than experiments do, and was off by 0.38 eV on average (76% of their mean size, or 3.7 decades in a rate at 250 °C), and rev-vdW-DF2 by 0.30 eV (59%). A second check judged r²SCAN+rVV10's mean errors by pass marks that we fixed beforehand. Its measurements are mostly of small molecules, and its desorptions mostly of weakly bound ones, near 200 K. The 55 free-energy barriers to desorption from metals were 22% off, mostly too high, which passes, but is no better than guessing one value for all (rev-vdW-DF2 was 30% off, mostly too low, and misses). Without Au and Ag r²SCAN+rVV10's error is 32%, which would miss. The 31 on bare oxides and graphite were 18% off, which passes (rev-vdW-DF2 was 29% off, and misses). The 20 prefactors of desorption were 1.5 decades off, mostly too high, which only just passes, but is no better than guessing one value for all. The 16 free-energy barriers to a first reaction on metals were 26% off, mostly too low, which misses (rev-vdW-DF2 was 26% off, mostly too low, and misses). The 14 free-energy barriers to a layer's decomposition on metals were 51% off, mostly too high, which misses, and is no better than guessing one value for all (rev-vdW-DF2 was 50% off, and misses). The worst was four times too high, in a perfect layer that left its fragments no free site, and 3 more layers gave no value. The 10 chances that a precursor reacts at a collision were 4.2 decades off, too high in 8, which misses, and is no better than guessing one value for all (rev-vdW-DF2 was 4.0 decades off, too high in 8, and misses). About half of those references are our estimates from the dose that saturates a face, whereas the calculation is for its best site. The 12 chances that H₂ or CH₄ reacts at a collision with a metal were 1.6 decades off, too high in 12, which passes (rev-vdW-DF2 was 1.0 decades off, too high in 10, and passes). The 43 full layers' densities were 27% off, which misses. On metals the outcome was right for 42 of 43 molecules that react on heating, and 18 of 27 that leave whole, which misses. Another 5 of its slowest cases hadn't ended. No rate was checked for a precursor of Mo, Ru or Hf, on a native oxide, or for any precursor on a layer.", "Of 30 random early layers that were searched again, twice as hard and from another seed, 28 (nine on conductors) were compared in r²SCAN+rVV10, as the other two had since been given another form. The full layer's count changed in 10 (36%), by one molecule in seven and by two in three, so its density is rough. At the same coverage the mean energy of adding moved by 0.05 eV on average (4% of its mean size), either way. The first molecule's moved by over 0.1 eV in five, and by 0.69 eV (32%) at most.", "Every molecule takes one form, that of the first on the clean face, and counts only if it lies about as close to the face as that. Later reactions, such as further bonds to the face or cross-links, are left out, as are the barriers to adding each molecule. The cell holds a whole number of molecules, so the density comes in steps of 0.56 per nm². A real layer has disorder and gaps that so small a cell can't show.", "Energies are electronic ones, extrapolated to no smearing, with no zero-point, thermal or entropy terms and no spin–orbit coupling. They hold for this slab and coverage, and the slab's size wasn't varied for this case.", "These are calculated steps on ideal slabs, and no forecast of whether or where a film grows, even where the methods agree. A rule that we built on such steps called 22 of 50 published cases of selective deposition rightly (44%), where always saying “no selectivity” gets 25."], "doubts": ["Some of these results are doubtful; see the notes after them."], "coverages": {"about": "An energy of adding is the equation's, for each molecule that was added since the row before, and is negative where that is favourable. Heights are those of each molecule's top atom above the clean face's four highest heavy atoms. The hidden share and the widest opening (a circle's diameter) are of the molecules' van der Waals spheres, seen from straight above. The spacing is the mean distance to the nearest molecule's foot. Charges are Bader's, for each molecule's largest fragment. All but the energies are r²SCAN+rVV10's.", "in_order": [{"molecules": 0, "per_nm2": 0.0, "dipole_e_Å": -0.25, "work_function_eV": 2.81}, {"molecules": 1, "per_nm2": 0.6, "energy_of_adding_eV": {"r²SCAN+rVV10": -3.1, "rev-vdW-DF2": -2.64, "optB88-vdW": -2.91, "RPBE": 0.5}, "bonds_to_the_face": {"N–Ti": {"for_each_molecule": 1.0, "mean_Å": 2.31}, "Si–N": {"for_each_molecule": 1.0, "mean_Å": 1.77}, "O–Ti": {"for_each_molecule": 3.0, "mean_Å": 2.16}}, "heights_Å": [4.2], "spacing_Å": 13.4, "hidden_share": 0.43, "widest_opening_Å": 7.1, "charge_e": -0.02, "dipole_e_Å": 0.38, "work_function_eV": 2.16}, {"molecules": 2, "per_nm2": 1.1, "is": "the full layer", "bonds_to_the_face": {"N–Ti": {"for_each_molecule": 1.0, "mean_Å": 2.33}, "Si–N": {"for_each_molecule": 1.0, "mean_Å": 1.76}, "O–Ti": {"for_each_molecule": 3.0, "mean_Å": 2.17}}, "heights_Å": [4.2, 4.2], "spacing_Å": 8.8, "hidden_share": 0.85, "widest_opening_Å": 2.4, "charge_e": -0.05, "dipole_e_Å": 0.72, "work_function_eV": 1.79}, {"molecules": 3, "per_nm2": 1.7, "is": "one more than the full layer", "bonds_to_the_face": {"N–Ti": {"for_each_molecule": 1.0, "mean_Å": 2.41}, "Si–N": {"for_each_molecule": 0.7, "mean_Å": 1.77}, "O–Ti": {"for_each_molecule": 2.0, "mean_Å": 2.18}}, "hydrogen_bonds": {"its N–H to the face's N": {"for_each_molecule": 0.3, "mean_Å": 2.18}}, "heights_Å": [4.7, 5.4, 9.2], "spacing_Å": 5.1, "hidden_share": 0.92, "widest_opening_Å": 2.4, "charge_e": -0.05, "dipole_e_Å": 0.77, "work_function_eV": 1.75}]}, "full_layer": {"criterion": "By our own criterion the layer is full once further molecules would each gain over 0.8 eV less than the first, on average. That is, roughly and within bounds of our own, how much more weakly a molecule could bind and still be taken up and stay at 200 °C.", "molecules": 2, "per_nm2": 1.1, "count_by_each_method_among_the_listed_coverages": {"r²SCAN+rVV10": 2, "rev-vdW-DF2": 2, "optB88-vdW": 2, "RPBE": 3}}, "values": [{"quantity": "the energy of adding the first molecule", "eV": {"r²SCAN+rVV10": -3.1, "rev-vdW-DF2": -2.64, "optB88-vdW": -2.91, "RPBE": 0.5}, "agreement": "The slab's 3 methods with dispersion agree on the sign, and span 0.46 eV, or 15% of r²SCAN+rVV10's value. RPBE, without dispersion, has the opposite sign to r²SCAN+rVV10."}, {"quantity": "the mean energy of adding a molecule, up to the full layer", "eV": {"r²SCAN+rVV10": -3.13, "rev-vdW-DF2": -2.64, "optB88-vdW": -2.98, "RPBE": 0.78}, "agreement": "The slab's 3 methods with dispersion agree on the sign, and span 0.49 eV, or 16% of r²SCAN+rVV10's value. RPBE, without dispersion, has the opposite sign to r²SCAN+rVV10."}], "desorption": {"about": "Rates are by transition-state theory, from each named method's energies on r²SCAN+rVV10's structures, with a value for each temperature. The spread is the range of the methods' logarithms. rev-vdW-DF2 and optB88-vdW are close kin, so their agreement shows little. Gases are ideal, with their translation, rigid rotation, symmetry number and spin. Calculated vibrations are r²SCAN+rVV10's harmonic ones, of the whole molecule and of the surface's light atoms that it engages. A small imaginary one counts as real, and any under 50 cm⁻¹ is raised to that. Every site is taken to cover 0.2 nm², to match the calculated one, to ignore its neighbours and to trap each molecule that strikes it while it's empty. Desorption follows from that by detailed balance. “At once” marks a constant over kT/h, about 10¹³ s⁻¹, where this theory fails and no spread is given. Tunnelling, other conformers and a weakly bound molecule's free gliding are left out, so the spread isn't the whole error. These are single steps on an ideal face, and not rates of growth. The rates below, of a molecule alone and from the full layer, both take the vibrations of a lone molecule on the clean face.", "celsius": [150, 250, 350, 450], "log10_per_second_alone": {"r²SCAN+rVV10": [-13.3, -6.4, -1.7, 1.6], "rev-vdW-DF2": [-7.8, -2.0, 2.0, 4.8], "optB88-vdW": [-11.0, -4.5, -0.2, 3.0], "spread": [5.5, 4.4, 3.7, 3.2]}}, "notes": ["On a 3×3 mesh of k-points, r²SCAN+rVV10 moves the first molecule's energy by -0.03 eV (1%).", "On a 3×3 mesh of k-points, r²SCAN+rVV10 moves the full layer's mean energy by -0.03 eV (1%).", "optB88-vdW's values are less sure, since the program warned of the cell with 3 molecules (density in vacuum).", "rev-vdW-DF2's values are less sure, since the program warned of the cell with 3 molecules (density in vacuum).", "RPBE's values are less sure, since the program warned of the cell with 3 molecules (density in vacuum)."], "structure": {"about": "The full layer as r²SCAN+rVV10 relaxed it, in Å, without the hydrogens on carbon. The vacuum lies along +z.", "cell_in_the_plane": [[13.36, 0.0], [0.0, 13.36]], "molecules": ["N 9.32 7.73 14.62; C 10.51 7.23 15.35; C 10.48 5.72 15.50; C 11.84 5.12 15.95; Si 12.90 4.66 14.43; O 12.20 2.98 14.41; C 11.97 2.07 15.46; C 10.50 1.91 15.74; O 13.45 6.42 14.38; C 14.41 6.91 15.29; C 14.05 8.30 15.79; O 14.52 4.15 14.58; C 15.04 3.18 15.49; C 16.48 3.51 15.82; H 8.55 7.08 14.75; H 9.02 8.61 15.00", "N 10.55 -1.37 14.67; C 9.27 -1.17 15.37; C 8.45 -2.45 15.47; C 6.99 -2.22 15.93; Si 5.83 -1.93 14.42; O 6.42 -0.19 14.40; C 5.88 0.76 15.30; C 6.94 1.73 15.79; O 5.40 -3.72 14.40; C 4.89 -4.55 15.42; C 5.78 -5.75 15.68; O 4.22 -1.39 14.58; C 3.22 -1.85 15.48; C 2.25 -0.73 15.79; H 11.18 -0.61 14.90; H 11.01 -2.22 14.99"], "atoms_of_the_face_that_they_are_bonded_to": "Ti 3.90 12.06 12.31; Ti 6.70 0.10 12.33; Ti 0.04 6.78 12.32; Ti 5.32 9.26 12.33; Ti 10.69 12.05 12.33; Ti 11.99 2.59 12.34; Ti 1.44 3.99 12.31; Ti 9.36 7.99 12.32; N 12.64 4.71 12.69; N 6.07 11.34 12.68"}, "notes_on_the_results": {"doubts": ["The program warned of the cell with 3 molecules (density in vacuum)."]}, "run_times": ["search for a layer's packing with the learned potential PET-MAD and D3(BJ), 3 runs (197 to 271 atoms): 734 to 2,509 s each on 32 vCPUs (Intel Xeon).", "r²SCAN+rVV10 relaxation, with the learned potential PET-MAD choosing the steps, 3 runs (160 to 197 atoms): 127 to 485 s each on 16 vCPUs (AMD EPYC, Intel Xeon).", "r²SCAN+rVV10 single point, with a search for lower electronic states, 5 runs (160 to 271 atoms): 937 to 2,368 s each on 16 vCPUs (AMD EPYC, Intel Xeon).", "anneals by molecular dynamics, and relaxations with a learned potential, and not DFT, 3 runs (197 to 271 atoms): 146 to 174 s each on one shared H100.", "r²SCAN+rVV10 start of a relaxation, with the learned potential PET-MAD choosing the steps, 15 runs (197 to 271 atoms): 195 to 2,215 s each on 16 vCPUs (AMD EPYC, Intel Xeon).", "a run of the DFT code that needed more memory (197 atoms): 4,209 s on 16 vCPUs (Intel Xeon).", "r²SCAN+rVV10 single point, with a search for lower electronic states, 4 runs (160 to 234 atoms): 698 to 1,302 s each on 32 vCPUs (AMD EPYC).", "r²SCAN+rVV10 relaxation of a molecule in the DFT code, with the learned potential PET-MAD choosing the steps (37 atoms): 55 s on 16 vCPUs (AMD EPYC).", "r²SCAN+rVV10 single point of a molecule in the DFT code, with a search for lower electronic states (37 atoms): 52 s on 16 vCPUs (AMD EPYC).", "search for a layer's weakest molecule with the learned potential PET-MAD and D3(BJ) (234 atoms): 46 s on 16 vCPUs (AMD EPYC).", "rev-vdW-DF2 single point, with a search for lower electronic states, 5 runs (160 to 271 atoms): 544 to 2,302 s each on 16 vCPUs (AMD EPYC, Intel Xeon).", "optB88-vdW single point, with a search for lower electronic states, 5 runs (160 to 271 atoms): 565 to 1,056 s each on 16 vCPUs (AMD EPYC, Intel Xeon).", "RPBE single point, with a search for lower electronic states, 5 runs (160 to 271 atoms): 480 to 747 s each on 16 vCPUs (AMD EPYC, Intel Xeon).", "rev-vdW-DF2 single point of a molecule in the DFT code, with a search for lower electronic states (37 atoms): 38 s on 16 vCPUs (AMD EPYC).", "optB88-vdW single point of a molecule in the DFT code, with a search for lower electronic states (37 atoms): 37 s on 16 vCPUs (AMD EPYC).", "RPBE single point of a molecule in the DFT code, with a search for lower electronic states (37 atoms): 14 s on 16 vCPUs (AMD EPYC)."]}